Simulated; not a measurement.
{"formula": "Ge5Si11", "space_group": "Cm", "property": "point defect", "of": {"defect": "B on Ge's site", "site": ["Ge", "2a", 0.528, 0, 0.6073]}, "method": {"name": "r²SCAN supercell at one k-point, searched from several starting structures in PBEsol, corrected for its size, and set against HSE06's band edges", "program": "VASP 6.6.1, with our DFT code for the band edges and the permittivity, and pydefect 0.10.1 for the correction", "known_error": "Twenty-four acceptors' levels were 0.26 eV from measured ones on average, and mostly too deep; formation energies were 0.5 eV off for Schottky and Frenkel pairs, nearly all in halides, and a like calculation of neutral oxygen vacancies was 0.8 eV off."}, "notes": ["Only the nearest neighbours are listed, so longer bonds may be left out."], "structure": {"cell": {"a": 27.809, "b": 3.895, "c": 13.492, "beta": 113.83}, "sites": [["Ge", "2a", 0, 0, 0], ["Ge", "2a", 0.028, 0, 0.3565], ["Ge", "2a", 0.1241, 0, 0.4375], ["Ge", "2a", 0.4036, 0, 0.1725], ["Ge", "2a", 0.528, 0, 0.6073], ["Ge", "2a", 0.6534, 0, 0.0443], ["Ge", "2a", 0.7478, 0, 0.6263], ["Ge", "2a", 0.7795, 0, 0.4808], ["Ge", "2a", 0.8702, 0, 0.0582], ["Ge", "2a", 0.9038, 0, 0.9169], ["Si", "2a", 0.0295, 0, 0.8557], ["Si", "2a", 0.1222, 0, 0.9321], ["Si", "2a", 0.1537, 0, 0.7935], ["Si", "2a", 0.1549, 0, 0.2944], ["Si", "2a", 0.2475, 0, 0.3697], ["Si", "2a", 0.2467, 0, 0.8731], ["Si", "2a", 0.279, 0, 0.2312], ["Si", "2a", 0.2797, 0, 0.7366], ["Si", "2a", 0.372, 0, 0.3137], ["Si", "2a", 0.3721, 0, 0.8071], ["Si", "2a", 0.4039, 0, 0.6694], ["Si", "2a", 0.497, 0, 0.7498], ["Si", "2a", 0.4976, 0, 0.2463], ["Si", "2a", 0.5304, 0, 0.1109], ["Si", "2a", 0.623, 0, 0.1881], ["Si", "2a", 0.6228, 0, 0.6863], ["Si", "2a", 0.6539, 0, 0.5482], ["Si", "2a", 0.7482, 0, 0.1236], ["Si", "2a", 0.7762, 0, 0.9805], ["Si", "2a", 0.8741, 0, 0.5619], ["Si", "2a", 0.9033, 0, 0.4206], ["Si", "2a", 0.9959, 0, 0.4966]], "relaxed_in": "r²SCAN", "starting_structure": "a calculated one from the Open Quantum Materials Database"}, "values": {"host_band_gap_eV": 1.05, "stable_charges": [0, -1], "transition_levels": [{"charges": "0/-1", "above_valence_band_eV": 0.02, "below_conduction_band_eV": 1.03, "kind": "shallow acceptor"}], "formation_energy_with_fermi_level_at_valence_band_top_eV": {"0": 1.12, "-1": 1.15}, "formation_energy_with_fermi_level_in_mid_gap_eV": 0.62, "growth_for_these_energies": {"favours_the_defect": "most", "chemical_potentials_from_elements_at_0_K_eV": {"B": -0.06, "Ge": 0.0}, "in_equilibrium_with": ["the phases into which the crystal would decompose, in its place", "elemental Ge", "elemental Si", "solid SiB₃ from the Materials Project"]}}, "ground_state": {"method": "r²SCAN", "program": "our DFT code", "energy_above_hull_meV_per_atom": 7, "magnetic_order": "none"}, "notes_on_the_results": {"notes": ["Charges from +1 to −1 were calculated, in a supercell of 96 atoms whose images lie 11.7 Å apart. There, at one mean-value k-point, away from Γ, VASP relaxed ten defect structures with PBEsol, and then, with r²SCAN, the best at each charge that the defect held. A relaxation stops, often at its first step in the second functional, once it is predicted to gain under 4 meV more in the first or 8 meV in the second, and that gain is counted. One that runs out of steps may have up to 50 meV left. The size correction (after Kumagai and Oba) uses a static permittivity of 12.6 to 12.7 by axis. Of three sites it is on the one that is lowest at a charge of −1, by 0.04 and 0.12 eV in PBEsol. Its other charges were started only there, and on another site its levels may differ. Of the ten sites that Ge has, only three were calculated.", "Aligned by the mean electrostatic potential, HSE06's valence-band top lies 0.22 eV below r²SCAN's, and its conduction-band bottom 0.11 eV above r²SCAN's, whose gap is 0.72 eV with the supercell's settings. Unless it is said below, a deep level stays put while those edges move, so its depth changes by that edge's shift.", "The level (0/−1) is shallow: no deeper state of its hole was found by a search that began in PBEsol, and a hydrogen-like model with a calculated band mass of 0.27 free-electron masses binds it by roughly 0.023 eV.", "At a charge of −1, it has 4 Si at 2.09 Å, where Ge had 4 Si at 2.40 Å.", "These energies put the crystal 7 meV per atom above its competing phases of other formulas, which is within the functional's error, so it is taken as level with them, which narrows the chemical potentials' range or fixes them.", "The remaining notes are on the crystal's structure and ground state.", "At its size, the gap in r²SCAN is typically 20 to 40% too narrow, by our tests, and can be under half the real one."]}, "run_times": {"this_property": ["Our DFT code, r²SCAN single point (32 atoms, 20 k-points): 22 s on 4 vCPUs (AMD EPYC).", "Our DFT code, HSE06 single point with band energies (32 atoms, 20 k-points, bands at 3 k-points): 5.2 min on 32 vCPUs (AMD EPYC).", "Our DFT code, r²SCAN single point with band energies (32 atoms, 48 k-points, bands at 4 k-points): 17 s on 16 vCPUs (AMD EPYC).", "Our DFT code, r²SCAN DFPT Γ-point phonons, permittivity and Born charges with their ground state (32 atoms, 80 k-points, further k-points of its own for the field's response): 23 min on 16 vCPUs (AMD EPYC).", "pydefect, finite-size charge corrections, 9 runs: 2 to 4 s each on 4 vCPUs (AMD EPYC), summing to 27 s.", "Its runs, timed or not, include those on the perfect crystal, and any on an element, but not those behind its hull of competing phases."]}}